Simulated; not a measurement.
{"reaction": "[SiO(OH)₃]⁻ + C₆H₆O₂ ⇌ [Si(C₆H₄O₂)(OH)₃]⁻ + H₂O", "what": "Exchange of hydroxide, oxide or water for C₆H₆O₂, to give Si(IV) with 1 × catecholate, at a net charge of −1", "ligand": {"name": "catecholate", "as_a_neutral_molecule": "C₆H₆O₂", "SMILES_without_its_movable_protons,_and_with_its_donors_numbered": "[O-:1]c1ccccc1[O-:2]"}, "about": "An equilibrium in water at 25 °C and infinite dilution, of the sort that decides what wet etches, cleans and polishes dissolve and keep in solution. A complex here has one central atom, and is given in its lowest form found, with whatever number of bound waters that has. Ions and ligands are crossed to fill series, so many of these species would really precipitate, polymerise or react further, or form too slowly to be seen, and none of that is considered.", "series": ["Exchange of hydroxide, oxide or water for C₆H₆O₂, to give M(IV) with 1 × catecholate, at a net charge of −1", "Exchange of hydroxide, oxide or water for L, with a charge of 0, to give Si(IV) with 1 × L, at a net charge of −1", "Exchange of hydroxide, oxide or water for C₆H₆O₂, to give Si(IV) with n × catecholate, at a net charge of −1", "Exchange of hydroxide, oxide or water for C₆H₆O₂, to give Si(IV) with 1 × catecholate, at a net charge of q"], "method": {"solvent": "There are two models of the water, both inside a continuum. The fuller one gives each solute 12 explicit outer waters, beyond any that are bound to its centre. The other has no outer waters. The continuum has no hydrogen bonds, and hydrates small or highly charged ions too weakly, so without outer waters a reaction that neutralises charge is often too favourable by many powers of ten.", "structures": "The learned potential OrbMol-v2, with a cheap continuum and corrections from DFT, searched the number of bound waters, the donors, the protons' places, the shape and the conformation. The lowest forms were then relaxed in B3LYP-D4 by PySCF, in C-PCM water with SMD's radii, with def2-SVP on H to F, def2-TZVP on heavier atoms (less the main groups' f functions), and diffuse functions on N, chalcogens and halogens. They were ranked by their free energy in ωB97M-V, the main method, less 8 kJ/mol for each bound water, which is our estimate of its gain from outer waters. The lowest was given outer waters, as were any close second and any likely form with one or two more bound waters, which may last only among outer ones. The lowest of those was then taken, by that method and the potential's vibrations, or by DFT's own where those were in doubt. It's used in every method. The model with no outer waters uses the form from which that cluster was begun, which needn't be its own lowest. Except under its clusters, a species is described below as it is with no outer waters.", "outer_waters": "The learned potential searched about 250 arrangements of the outer waters on that form, and B3LYP-D4 relaxed the whole of the likeliest cluster in which the solute keeps its protons and ligands. Its vibrations are from one-sided differences of DFT's forces, less the potential's estimate of their anharmonic error. A solute X has the chemical potential of X(H₂O)₁₂, less that of (H₂O)₁₂ at a twelfth of the liquid's concentration. One minimum so stands for the liquid's many arrangements. Bound waters may come off as it relaxes, which leaves more than 12 outer ones, and those further ones are subtracted at water's own chemical potential. The solute's conformation isn't searched again among the waters, so it may keep an inner hydrogen bond that they would really open. A free ligand, or an ion with only water's ligands, usually has the mean of two or three independent searches. Any CCSD(T) value with outer waters is ωB97M-V's, plus what CCSD(T) changes in the reaction without them, in which each proton is for this counted as H₃O⁺ less H₂O. There is none if a species has another form among the waters.", "free_energies": "All methods share the terms for nuclear motion: a rigid rotor with B3LYP-D4's unscaled harmonic vibrations, from differences of its forces, with Grimme's free-rotor entropy for modes under about 100 cm⁻¹. Small imaginary wavenumbers, which waters' nearly free turns often give, count as real. The terms include the spin's multiplicity and the symmetry number, which for a complex and its clusters is that of its donors on the nearest ideal polyhedron, halved if it's chiral and its ligand isn't. A linear complex has the whole molecule's, if that is larger. Other forms, conformers and orbital degeneracy aren't counted. Solutes are at 1 mol/L, and water is the pure liquid.", "energies": "Final energies are single points by PySCF, in the def2-TZVPD basis with density fitting, in SMD's continuum of water at 25 °C, with SMD18's radii for Br and I and at least 2 Å for each metal. Elements past Kr have def2's scalar-relativistic core potentials, and there is no other relativity, no spin–orbit coupling and no counterpoise correction. The second continuum is C-PCM, with 1.2 times the van der Waals radii (1.32 Å for H, and at least 2.4 Å for metals) and no surface tensions. The values in a vacuum are on the same structures. There most ions with two or more negative charges don't bind their last electrons, which only the basis holds in. CCSD(T) is a composite estimate of its basis limit in a vacuum, with ωB97M-V's solvation energy added: Hartree–Fock in quadruple zeta, MP2's correlation extrapolated from triple and quadruple zeta (both by PySCF), and Psi4's DLPNO-CCSD(T) less its local MP2 in triple zeta, with its normal cut-offs, but for a tight one on pairs and looser ones on triples. The bases are jun-cc-pV(n+d)Z for H, B to F and Al to Cl, cc-pwCVnZ for the d block, and aug-cc-pwCVnZ less its highest diffuse shell for the heavier p block, with core potentials from Cu on. The d block's outer cores and the heavier p block's d shells are correlated, and other cores are frozen. On 14 small reactions of ours, the local approximation was 0.014 eV (0.6% of their mean size) from canonical CCSD(T) on average, and at most 0.04 eV (3%), and bound every complex a little too weakly.", "water": "With outer waters, a water molecule's chemical potential is the step from (H₂O)₁₂ to (H₂O)₁₃, by the means of about 16 searches of each. Without them, it's that of one molecule in the continuum, at 55.34 mol/L.", "properties": "Charges, spins and Wiberg's bond orders are of ωB97M-V's orbitals in SMD, in intrinsic atomic orbitals that are built on the free atoms' Hartree–Fock orbitals. The frontier levels are that calculation's too, where the lowest empty one is often a diffuse state, and the dipole is about the centre of mass.", "tests": "Of 464 species that were searched again with twice the starts, 13 came out over 14 kJ/mol lower with outer waters, which is 2.5 powers of ten in a constant, and 13 as much higher. The largest fall was 25 kJ/mol. Of 925 searches of outer waters on ions that had several, 1 ended over 25 kJ/mol above their middle one, or the lower of two. Such a stray is left out, but wouldn't be noticed in a complex with a ligand, which nearly always has only one. In 189 reactions with no outer waters, ωB97M-V/def2-QZVPPD was 2.9 kJ/mol from the main method on average (4.2% of their free energies' mean size). In 189 reactions with no outer waters, ωB97M-V by Psi4 was 0.9 kJ/mol from the main method on average (1.3% of their free energies' mean size).", "runs": "The runs below include those on rival forms, whose warnings needn't apply to the forms that are used."}, "results": [{"model": "with 12 outer waters", "equation": "[SiO(OH)₃]⁻ + C₆H₆O₂ ⇌ [Si(C₆H₄O₂)(OH)₃]⁻ + H₂O", "known_error": "We found too few measured constants of this sort to check it. As a rough guide, this is the check of our binding constants. Against 553 binding constants that were measured, or follow from measured constants, ωB97M-V's values with 12 outer waters were 2.5 powers of ten off on average (50% of their mean size), with a mean error of +1.8.", "scatter": "Independent searches of one solute's outer waters scatter by about 6 kJ/mol, which here is a standard deviation of about 1.4 in the value.", "log₁₀ K of exchange": {"ωB97M-V": 1.0, "PBE0-D3(BJ)": -0.1, "r²SCAN-D4": -0.5, "CCSD(T)": 1.4}, "agreement": "The 4 methods differ in sign, and span 1.9, or 190% of ωB97M-V's value. They share the structures and the model of the water, whose errors aren't in that spread."}, {"model": "with no outer waters", "equation": "[SiO(OH)₃]⁻ + C₆H₆O₂ ⇌ [Si(C₆H₄O₂)(OH)₃]⁻ + H₂O", "known_error": "We found too few measured constants of this sort to check it. As a rough guide, this is the check of our binding constants. Against 553 binding constants that were measured, or follow from measured constants, ωB97M-V's values with no outer waters were 9.3 powers of ten off on average (185% of their mean size), with a mean error of +9.3.", "log₁₀ K of exchange": {"ωB97M-V": 5.9, "PBE0-D3(BJ)": 6.0, "r²SCAN-D4": 6.2, "LC-ωPBE-D3(BJ)": 6.3, "CCSD(T)": 6.3}, "agreement": "The 5 methods agree in sign, and span 0.4, or 7% of ωB97M-V's value. They share the structures and the model of the water, whose errors aren't in that spread.", "in_another_continuum": {"ωB97M-V in C-PCM": 8.4}}], "free_energy's_parts_kJ_per_mol": {"ωB97M-V energy in a vacuum": -141.3, "ωB97M-V SMD solvation": 81.8, "B3LYP-D4 nuclear motion, with spin and symmetry": 26.1, "total with no outer waters": -33.4, "ωB97M-V change to the model with outer waters": 27.8, "total with 12 outer waters": -5.6}, "species": [{"species": "[SiO(OH)₃]⁻", "spin": "singlet", "coordination_number": 4, "shape": "tetrahedral", "bonds_to_the_centre": [{"donor": "O", "B3LYP-D4_lengths_Å": [1.571], "ωB97M-V_bond_orders": [1.11]}, {"donor": "OH", "B3LYP-D4_lengths_Å": [1.67, 1.67, 1.68], "ωB97M-V_bond_orders": [0.67, 0.67, 0.66]}], "ωB97M-V_charges_e": {"Si": 1.86, "OH, on average": -0.54, "O": -1.24}, "most_positive_proton": {"on": "O", "ωB97M-V_charge_e": 0.41, "B3LYP-D4_bond_length_Å": 0.968}, "ωB97M-V_levels_eV": {"highest filled": -9.656, "lowest empty": 0.748}, "ωB97M-V_dipole_D": 3.57, "ωB97M-V_SMD_solvation_energy_kJ_per_mol": -329.1, "CCSD_T1_diagnostic": 0.0133, "B3LYP-D4_zero_point_energy_kJ_per_mol": 117.5, "symmetry_number": 3, "searched": {"relaxations by the learned potential": 264, "constitutions ranked by DFT": 7, "forms that DFT began to relax": 6}, "other_forms": [{"form": "[Si(OH)₅]⁻", "spin": "singlet", "shape": "trigonal bipyramidal", "donors": {"OH": 5}, "free_energy_above_it_with_no_outer_waters_kJ_per_mol": {"ωB97M-V": 16.2, "PBE0-D3(BJ)": 18.6, "r²SCAN-D4": 14.7, "LC-ωPBE-D3(BJ)": 17.8}}], "forms_compared_with_outer_waters": {"about": "Each is from its own search, and as DFT left it. Their free energies are by ωB97M-V and the learned potential's vibrations, and are unsure by about 10 kJ/mol. ", "forms": [{"form": "[SiO(OH)₃]⁻", "spin": "singlet", "shape": "tetrahedral", "donors": {"OH": 3, "O": 1}, "free_energy_kJ_per_mol": 0}, {"form": "[Si(OH)₅]⁻", "spin": "singlet", "shape": "trigonal bipyramidal", "donors": {"OH": 5}, "free_energy_kJ_per_mol": 39}]}, "its_clusters_with_outer_waters": [{"hydrogen_bonds_given_to_the_outer_waters": 3, "hydrogen_bonds_taken_from_them": 6, "ωB97M-V_charge_on_them_e": -0.25, "B3LYP-D4_bonds_to_the_centre_Å": {"O": [1.594], "OH": [1.651, 1.658, 1.659]}, "ωB97M-V_chemical_potential_less_that_with_no_outer_waters_kJ_per_mol": -25.1}, {"hydrogen_bonds_given_to_the_outer_waters": 3, "hydrogen_bonds_taken_from_them": 6, "ωB97M-V_charge_on_them_e": -0.25, "B3LYP-D4_bonds_to_the_centre_Å": {"O": [1.597], "OH": [1.651, 1.655, 1.659]}, "ωB97M-V_chemical_potential_less_that_with_no_outer_waters_kJ_per_mol": -25.3}]}, {"species": "C₆H₆O₂", "spin": "singlet", "the_ligands'_movable_protons_are_on": {"phenolic O": 2}, "most_positive_proton": {"on": "O", "ωB97M-V_charge_e": 0.426, "B3LYP-D4_bond_length_Å": 0.97}, "ωB97M-V_most_negative_donor's_charge_e": -0.57, "ωB97M-V_levels_eV": {"highest filled": -8.312, "lowest empty": 1.026}, "ωB97M-V_dipole_D": 3.54, "ωB97M-V_SMD_solvation_energy_kJ_per_mol": -33.1, "CCSD_T1_diagnostic": 0.0114, "B3LYP-D4_zero_point_energy_kJ_per_mol": 284.4, "symmetry_number": 1, "searched": {"relaxations by the learned potential": 132, "constitutions ranked by DFT": 1, "forms that DFT began to relax": 2}, "its_clusters_with_outer_waters": [{"hydrogen_bonds_given_to_the_outer_waters": 2, "hydrogen_bonds_taken_from_them": 3, "ωB97M-V_charge_on_them_e": 0.05, "ωB97M-V_chemical_potential_less_that_with_no_outer_waters_kJ_per_mol": 5.6}, {"hydrogen_bonds_given_to_the_outer_waters": 2, "hydrogen_bonds_taken_from_them": 3, "ωB97M-V_charge_on_them_e": 0.03, "ωB97M-V_chemical_potential_less_that_with_no_outer_waters_kJ_per_mol": 10.7}, {"hydrogen_bonds_given_to_the_outer_waters": 2, "hydrogen_bonds_taken_from_them": 3, "ωB97M-V_charge_on_them_e": 0.04, "ωB97M-V_chemical_potential_less_that_with_no_outer_waters_kJ_per_mol": 4.7}]}, {"species": "[Si(C₆H₄O₂)(OH)₃]⁻", "spin": "singlet", "coordination_number": 5, "shape": "trigonal bipyramidal", "opposite_each_other": ["OH and phenolic O of C₆H₄O₂"], "bonds_to_the_centre": [{"donor": "phenolic O of C₆H₄O₂", "B3LYP-D4_lengths_Å": [1.732, 1.873], "ωB97M-V_bond_orders": [0.6, 0.47]}, {"donor": "OH", "B3LYP-D4_lengths_Å": [1.68, 1.684, 1.717], "ωB97M-V_bond_orders": [0.69, 0.69, 0.61]}], "ωB97M-V_charges_e": {"Si": 1.86, "C₆H₄O₂": -1.23, "OH, on average": -0.55}, "most_positive_proton": {"on": "O", "ωB97M-V_charge_e": 0.401, "B3LYP-D4_bond_length_Å": 0.968}, "ωB97M-V_levels_eV": {"highest filled": -7.741, "lowest empty": 0.821}, "ωB97M-V_dipole_D": 8.33, "ωB97M-V_SMD_solvation_energy_kJ_per_mol": -249.6, "CCSD_T1_diagnostic": 0.0127, "B3LYP-D4_zero_point_energy_kJ_per_mol": 346.0, "symmetry_number": 1, "searched": {"relaxations by the learned potential": 528, "constitutions ranked by DFT": 33, "forms that DFT began to relax": 9}, "B3LYP-D4_harmonic_wavenumbers_cm⁻¹": "51 104 154 226 241 266 294 320 359 387 417 449 461 472 481 561 583 590 626 679 712 754 760 770 820 845 870 882 915 930 944 950 988 1031 1105 1145 1231 1282 1300 1396 1486 1523 1639 1649 3171 3182 3189 3196 3808 3821 3839", "B3LYP-D4_atoms_Å": "Si 0.000 0.000 0.000; O 1.249 1.158 -0.779; C 2.153 1.595 0.108; C 3.240 2.433 -0.143; C 4.082 2.787 0.928; C 3.840 2.312 2.220; C 2.743 1.466 2.476; C 1.916 1.120 1.415; O 0.818 0.320 1.492; H 3.426 2.803 -1.154; H 4.936 3.443 0.742; H 4.503 2.595 3.041; H 2.540 1.085 3.479; O 0.592 -1.258 -0.949; O -1.163 -0.985 0.791; O -1.229 0.983 -0.587; H 1.339 -0.986 -1.502; H -0.777 -1.721 1.282; H -0.883 1.739 -1.082", "its_clusters_with_outer_waters": [{"hydrogen_bonds_given_to_the_outer_waters": 3, "hydrogen_bonds_taken_from_them": 7, "ωB97M-V_charge_on_them_e": -0.29, "B3LYP-D4_bonds_to_the_centre_Å": {"phenolic O of C₆H₄O₂": [1.73, 1.852], "OH": [1.665, 1.684, 1.729]}, "ωB97M-V_chemical_potential_less_that_with_no_outer_waters_kJ_per_mol": 0.6}], "the_first_cluster's_B3LYP-D4_atoms_Å": "Si 0.000 0.000 0.000; O 1.250 0.992 -0.940; C 2.315 1.328 -0.194; C 3.445 2.030 -0.608; C 4.457 2.285 0.334; C 4.337 1.846 1.657; C 3.195 1.137 2.074; C 2.202 0.889 1.138; O 1.035 0.217 1.369; H 3.532 2.372 -1.642; H 5.350 2.834 0.024; H 5.133 2.054 2.376; H 3.085 0.788 3.104; O 0.293 -1.329 -0.991; O -1.155 -0.849 0.967; O -1.179 1.101 -0.414; H 1.047 -1.282 -1.630; H -0.869 -1.684 1.389; H -0.994 1.773 -1.111; O -3.975 3.311 -1.786; H -4.553 3.002 -2.500; H -4.022 2.604 -1.094; O -3.767 1.419 0.193; H -2.793 1.315 0.016; H -4.098 0.520 0.005; O -1.925 -1.591 -2.690; H -2.624 -1.531 -2.001; H -1.101 -1.581 -2.154; O 2.291 -1.405 -2.865; H 2.086 -2.119 -3.488; H 2.027 -0.570 -3.328; O -1.290 2.884 -2.494; H -2.228 3.103 -2.288; H -1.351 2.157 -3.152; O -2.629 0.586 2.784; H -3.207 1.030 2.136; H -2.039 0.052 2.198; O -0.602 -3.405 2.114; H -0.456 -3.757 1.199; H -1.440 -3.784 2.419; O -0.065 -3.972 -0.481; H -0.825 -4.265 -1.007; H 0.040 -3.010 -0.696; O -1.348 0.635 -4.144; H -1.759 0.579 -5.019; H -1.642 -0.173 -3.646; O 1.386 1.042 -3.662; H 1.326 1.158 -2.683; H 0.455 0.892 -3.938; O 1.256 -1.728 3.385; H 1.186 -1.003 2.730; H 0.624 -2.394 3.046; O -3.485 -1.383 -0.363; H -2.654 -1.239 0.164; H -3.867 -2.205 -0.021"}], "run_times": ["a search by a learned potential (OrbMol-v2, with a cheap continuum), with single points by B3LYP-D4 in C-PCM water in PySCF, 4 runs (3 to 25 atoms): 18 to 455 s each on 8 vCPUs (AMD EPYC).", "relaxation of the likeliest forms by B3LYP-D4 in C-PCM water, in PySCF, 3 runs (3 to 14 atoms): 17 to 200 s each on 4 vCPUs (AMD EPYC).", "a search by a learned potential (OrbMol-v2, with a cheap continuum), with single points and forces by B3LYP-D4 in C-PCM water in PySCF, 3 runs (14 to 25 atoms): 115 to 607 s each on 8 vCPUs (AMD EPYC).", "vibrations by B3LYP-D4 in C-PCM water, in PySCF, 4 runs (3 to 14 atoms): 5 to 352 s each on 4 vCPUs (AMD EPYC).", "def2-TZVPD single points in PySCF, in four functionals in SMD water, and in ωB97M-V also in C-PCM and a vacuum, 10 runs (3 to 22 atoms): 11 to 786 s each on 4 vCPUs (AMD EPYC, Intel Xeon).", "a search for forms with more bound waters by a learned potential (OrbMol-v2, with a cheap continuum), with single points by B3LYP-D4 in C-PCM water in PySCF, 2 runs (14 to 22 atoms): 29 to 54 s each on 8 vCPUs (AMD EPYC).", "a search of outer waters by a learned potential (OrbMol-v2, with a cheap continuum), 8 runs (44 to 55 atoms): 629 to 1,308 s each on 32 vCPUs (AMD EPYC, Intel Xeon).", "relaxation with outer waters by B3LYP-D4 in C-PCM water, in PySCF, 8 runs (44 to 55 atoms): 468 to 1,468 s each on 16 vCPUs (AMD EPYC).", "def2-TZVPD single points in PySCF, in three functionals in SMD water, 7 runs (44 to 50 atoms): 587 to 996 s each on 16 vCPUs (AMD EPYC, Intel Xeon).", "vibrations with outer waters by B3LYP-D4 in C-PCM water, in PySCF, 10 runs (44 to 55 atoms): 1,084 to 3,164 s each on 32 vCPUs (AMD EPYC, Intel Xeon).", "relaxation of the likeliest forms by B3LYP-D4 in C-PCM water, in PySCF (22 atoms): 455 s on 8 vCPUs (AMD EPYC).", "vibrations by B3LYP-D4 in C-PCM water, in PySCF (19 atoms): 273 s on 16 vCPUs (AMD EPYC).", "def2-TZVPD single points in PySCF, in three functionals in SMD water (55 atoms): 830 s on 32 vCPUs (Intel Xeon)."]}